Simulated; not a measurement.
{"formula": "K2Ti6O13", "space_group": "C2/m", "property": "relaxed structure and ground state", "method": {"name": "PBEsol", "program": "dft", "in_general": "The crystal is relaxed with density functional theory in a plane-wave PAW code, using PBEsol, a GGA functional, with spin. DFT starts from a learned potential's guess (PET-MAD or PET-OMat) where that lies near the starting structure, and from the starting structure too where the guess goes far. A few collinear magnetic orders are tried wherever a moment survives, and the relaxation keeps the starting symmetry unless such an order lowers it. All this is at 0 K, for perfectly ordered crystals, without zero-point energy, spin–orbit coupling, a Hubbard U or long-range dispersion forces."}, "values": {"volume_Å3_per_atom": 12.57, "density_g_per_cm3": 3.61, "formation_energy_eV_per_atom": -3.007, "band_gap_eV": 2.91, "least_direct_gap_eV": 3.01, "magnetic_order": "none"}, "structure": {"cell": {"a": 15.566, "b": 3.78, "c": 9.106, "beta": 99.77}, "sites": [["K", "4i", 0.4545, 0, 0.2447], ["Ti", "4i", 0.1148, 0, 0.0968], ["Ti", "4i", 0.171, 0, 0.4373], ["Ti", "4i", 0.2321, 0, 0.7754], ["O", "2a", 0, 0, 0], ["O", "4i", 0.0774, 0, 0.2912], ["O", "4i", 0.1345, 0, 0.6163], ["O", "4i", 0.1672, 0, 0.9161], ["O", "4i", 0.2391, 0, 0.2416], ["O", "4i", 0.2968, 0, 0.5715], ["O", "4i", 0.3583, 0, 0.8866]], "relaxed_in": "PBEsol", "starting_structure": "a measured one from the Crystallography Open Database", "before_relaxation": {"space_group": "C2/m", "cell": {"a": 15.582, "b": 3.82, "c": 9.112, "beta": 99.76}, "sites": [["K", "4i", 0.454, 0, 0.2474], ["Ti", "4i", 0.1142, 0, 0.098], ["Ti", "4i", 0.1716, 0, 0.4386], ["Ti", "4i", 0.2325, 0, 0.7762], ["O", "2a", 0, 0, 0], ["O", "4i", 0.0764, 0, 0.291], ["O", "4i", 0.133, 0, 0.616], ["O", "4i", 0.1677, 0, 0.917], ["O", "4i", 0.237, 0, 0.237], ["O", "4i", 0.2964, 0, 0.572], ["O", "4i", 0.3591, 0, 0.891]]}}, "measured": ["Measured at an unlisted temperature: a = 15.582 Å, b = 3.820 Å, c = 9.112 Å and β = 99.76° (Cid-Dresdner and Buerger, Zeitschrift für Kristallographie 117, 411, 1962; COD 9008090). The relaxed volume is 1.2% smaller. In the measured cell, the relaxed fractional coordinates put every atom within 0.05 Å of its measured place."], "notes_on_the_results": {"notes": ["Relaxed K₂Ti₆O₁₃: space group C2/m, 21 atoms in the primitive cell, 12.57 Å³ per atom, 3.61 g/cm³", "Neighbours: K has 8 O at 2.67 to 3.09 Å [3 more O at 3.33 to 3.35 Å]. Ti1, Ti2 and Ti3 have 6 O at 1.76 to 2.26 Å [TiO₆ octahedron, uneven bonds, angles 78 to 109°]. O1 has 2 Ti at 1.85 Å (180° apart) and 4 K at 3.09 Å. O2 and O3 have 2 Ti at 1.80 to 1.96 Å (110° apart) and 2 K at 2.67 to 2.77 Å. O4 has 2 Ti at 1.76 and 1.96 Å (170° apart) and 2 K at 2.89 Å. O5 and O6 have 4 Ti at 1.95 to 2.26 Å. O7 has 3 Ti (2 at 1.94 and 1 at 2.05 Å). The shortest Ti–Ti distance is 3.06 Å, K–Ti 3.44 Å and K–K 3.78 Å.", "Formation energy: −3.007 eV per atom, from bcc K (space group Im-3m), ω-Ti (space group P6/mmm; PBEsol puts this form 14 meV per atom lower than hcp Ti) and O₂ molecules.", "Magnetism: no moments survive from a start with parallel spins.", "Band gap (PBEsol): 2.91 eV, indirect, from the zone-boundary point k = (0.5, 0.5, −0.5) to Γ. The least direct gap is 3.01 eV, at a point near k = (1, 0.33, 0). Here k is in the reciprocal axes of the conventional cell."]}, "run_times": {"this_calculation": ["PBEsol single point, 2 runs (21 atoms): 21 s (36 k-points, spin-polarised) and 30 s (150 k-points) on 4 vCPUs (Intel Xeon).", "PBEsol relaxation (21 atoms, 36 k-points, 6 steps): 27 s on 4 vCPUs (Intel Xeon).", "PBEsol single point with band energies (21 atoms, 36 k-points, bands at 89 k-points): 7 s on 16 vCPUs (AMD EPYC).", "PBEsol single point with band energies (21 atoms, 36 k-points, bands at 46 k-points): 17 s on 4 vCPUs (Intel Xeon).", "Together these used 8.2 vCPU-minutes."]}}